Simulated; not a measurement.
{"formula": "Ba9Ca3Mo4N16", "space_group": "P2_1", "property": "spin–orbit splittings at the band edges", "method": {"name": "r²SCAN with spin–orbit coupling", "program": "dft", "known_error": "In our tests on 11 semiconductors with no atom heavier than tellurium, r²SCAN's split-off energies were typically 5% under the measured ones (in Carrier and Wei, arXiv:cond-mat/0403409), while its gaps are usually too narrow, and its spin splittings have had only one test against measurement (Sakano et al., arXiv:1205.3005)."}, "notes": ["The bands, and so the gap, were made self-consistent with spin–orbit coupling, with no atom moved.", "Coordinates of k are in the reciprocal axes of the conventional cell.", "The remaining notes are on the crystal's structure and ground state.", "The gap in r²SCAN is typically 20 to 30% too narrow, by our tests."], "structure": {"cell": {"a": 10.038, "b": 10.481, "c": 12.045, "beta": 89.71}, "sites": [["Ba", "2a", 0.0441, 0, 0.1153], ["Ba", "2a", 0.0591, 0.4979, 0.3806], ["Ba", "2a", 0.125, 0.7039, 0.6458], ["Ba", "2a", 0.1328, 0.192, 0.8541], ["Ba", "2a", 0.2144, 0.1049, 0.3905], ["Ba", "2a", 0.3707, 0.2772, 0.1405], ["Ba", "2a", 0.3668, 0.7564, 0.3548], ["Ba", "2a", 0.4467, 0.4693, 0.8807], ["Ba", "2a", 0.4431, 0.9649, 0.6167], ["Ca", "2a", 0.2171, 0.6209, 0.1023], ["Ca", "2a", 0.2911, 0.3541, 0.6076], ["Ca", "2a", 0.2819, 0.8494, 0.8983], ["Mo", "2a", 0.0338, 0.3329, 0.1149], ["Mo", "2a", 0.0296, 0.8209, 0.3744], ["Mo", "2a", 0.4498, 0.6379, 0.6175], ["Mo", "2a", 0.4673, 0.1382, 0.8789], ["N", "2a", 0.0689, 0.4507, 0.6912], ["N", "2a", 0.0783, 0.9421, 0.8064], ["N", "2a", 0.0778, 0.7345, 0.9744], ["N", "2a", 0.0921, 0.2168, 0.5538], ["N", "2a", 0.1196, 0.2253, 0.2127], ["N", "2a", 0.1181, 0.7216, 0.2681], ["N", "2a", 0.165, 0.412, 0.0268], ["N", "2a", 0.1548, 0.8799, 0.4764], ["N", "2a", 0.3196, 0.5681, 0.5257], ["N", "2a", 0.3389, 0.0598, 0.9687], ["N", "2a", 0.3734, 0.7417, 0.7275], ["N", "2a", 0.3812, 0.2439, 0.7772], ["N", "2a", 0.4201, 0.5259, 0.1971], ["N", "2a", 0.4235, 0.7389, 0.0309], ["N", "2a", 0.4391, 0.2414, 0.4699], ["N", "2a", 0.4506, 0.008, 0.3194]], "relaxed_in": "r²SCAN", "starting_structure": "a calculated one from the Materials Project"}, "values": {"r²SCAN_gap_without_the_coupling_eV": 2.38, "r²SCAN_gap_with_the_coupling_eV": 2.38, "valence_top_at": "zone-boundary point k = (0, 0, 0.5)", "conduction_bottom_at": "zone-boundary point k = (0, 0, 0.5)", "valence_spin_splitting_meV": 0, "valence_spin_splitting_coefficient_α_eV_Å": "under 0.05", "conduction_spin_splitting_meV": 0, "conduction_spin_splitting_coefficient_α_eV_Å": "under 0.05"}, "ground_state": {"method": "r²SCAN", "program": "dft", "energy_above_hull_meV_per_atom": 8, "magnetic_order": "none"}, "notes_on_the_results": {"notes": ["Without the coupling, neither edge is a threefold level that lies clear of the other bands, so no split-off energy is given.", "Spins at the valence edge: the band's two branches lie within 1 meV of each other. Near the zone-boundary point k = (0, 0, 0.5) they have no splitting that is linear in k, or one with a coefficient under 0.05 eV Å. The fit gives about 0.031, which is too small to be resolved here.", "Spins at the conduction edge: the band's two branches lie within 1 meV of each other. Near the zone-boundary point k = (0, 0, 0.5) they have no splitting that is linear in k, or one with a coefficient under 0.05 eV Å. The fit gives about 0.017, which is too small to be resolved here."]}, "run_times": {"this_property": ["r²SCAN+SOC single point with band energies (64 atoms, 8 k-points, with a search for the band edges over many further k-points): 32 min on 16 vCPUs (Intel Xeon)."]}}